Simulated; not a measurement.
{"formula": "KGdTe4", "space_group": "P4/nbm", "property": "Bader charges", "method": {"name": "r²SCAN+rVV10, with Bader's analysis of the density", "program": "our DFT code", "known_error": "In our tests on over 100 crystals, our DFT code's and VASP's mean charges of an element differed by 0.01 e in the median, and by about 0.3 e at most, in perchlorates, where our DFT code's match a calculation with all the electrons."}, "notes": ["A Bader charge is not an oxidation state: in a salt it's usually smaller, and in an alloy it also counts how the atoms share the space.", "Our own script averages the atoms' charges, and gives any maximum of the density on a bond between two like atoms of a non-metal or metalloid to those atoms.", "The values leave out spin–orbit coupling.", "The remaining notes are on the crystal's structure and ground state.", "r²SCAN+rVV10 can choose the wrong magnetic order, or give one to a crystal that really has none."], "caution": "The crystal's structure or ground state is in some doubt; see the notes after the results.", "structure": {"origin_choice": 2, "cell": {"a": 6.85, "c": 8.642}, "sites": [["K", "2a", 0.25, 0.25, 0], ["Gd", "2b", 0.25, 0.25, 0.5], ["Te", "8m", 0.1056, 0.8944, 0.7147]], "relaxed_in": "r²SCAN+rVV10", "starting_structure": "a measured one from the Crystallography Open Database"}, "values": {"mean_charges_e": {"K": 0.8, "Gd": 1.71, "Te": -0.63}, "mean_basin_volumes_Å3": {"K": 22.2, "Gd": 18.6, "Te": 40.5}}, "ground_state": {"method": "r²SCAN+rVV10", "program": "our DFT code", "energy_above_hull_meV_per_atom": 0, "magnetic_order": "antiferromagnetic"}, "notes_on_the_results": {"notes": ["The remaining notes are on the crystal's structure and ground state.", "In r²SCAN+rVV10, a gap as narrow as this crystal's is often half the real one, or less."]}, "run_times": {"this_property": ["Our DFT code, r²SCAN+rVV10 single point with Bader charges (24 atoms, 4×4×4 k-mesh, spin-polarised): 83 s on 16 vCPUs (AMD EPYC)."]}}